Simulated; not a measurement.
{"material": "amorphous As₅Ge₅Si₅Te₈₅", "family": "chalcogenide glasses", "design": {"Ge": 5, "As": 5, "Sb": 0, "Si": 5, "Ga": 0, "chalcogens": {"Te": 100}}, "nominal_atomic_percent": {"As": 5, "Ge": 5, "Si": 5, "Te": 85.0}, "method": "A learned potential (a NEP fitted to r²SCAN-D3) cooled 16 melts of about 400 atoms from 1400 K at 0.5 K/ps in LAMMPS. The melts were cooled under 0.1 GPa, which was then released. The densities and neighbours are the potential's, at 300 K, over the 16 that stayed amorphous. The mean coordination counts an atom's neighbours, which lie within 1.18 times the sum of the covalent radii. The neighbours are counted in the same way. The rest are means over small cells, which the potential quenched faster. r²SCAN-D3 in the DFT code relaxed the atoms without spin, in a cell whose volume the potential had set, and HSE06 was run on the result. A gap lies between a cell's highest filled and lowest empty levels at Γ. The gap without tail states leaves about four orbitals per hundred atoms out of each band. The formation energy is from the elements' crystals, with no correction. The quench is many orders of magnitude faster than any real melt's, and the glass has no hydrogen or pores, so a deposited film may be denser or lighter. This composition may crystallise or unmix when it is really melted. In tests r²SCAN-D3 lowered the potential's resting cells by 20 to 75 meV/atom, so the potential's structures are approximate.", "check_against_measurements": {"summary": "This method's density was compared with 44 bulk chalcogenide glasses. It was 5% low on average and 12% low at worst, and a change between any two was off by 4.4% (root mean square). Between like glasses of one series it did no better than keeping the volume of an atom constant. The error follows the composition, for a reason that is unchecked. Ge–As–Se glasses with at most 25% Ge and at least 60% Se were 6 to 10% too light and GeS₂ 12%, while selenides with 33 to 40% Ge were within 2%, glasses with Ga within about 3%, and tellurides 0 to 5% too light. The number density is the same quantity over the known mean mass, so it has the same errors. No deposited film was compared, and nor was any gap, formation energy or coordination number.", "properties": {"density": {"bar": "met", "least_change_taken_as_resolved": "13%"}, "number density": {"bar": "met", "least_change_taken_as_resolved": "13%"}}}, "density_g_per_cm3": {"mean": 5.454, "standard_error": 0.007}, "atoms_per_nm3": {"mean": 28.017, "standard_error": 0.035}, "mean_coordination": {"mean": 2.52, "standard_error": 0.011}, "formation_energy_ev_per_atom": {"mean": 0.09, "standard_error": 0.001}, "r2scan_gap_ev": {"mean": 0.551, "standard_error": 0.047}, "r2scan_gap_without_tail_states_ev": {"mean": 0.948, "standard_error": 0.008}, "hse06_gap_ev": {"mean": 0.814, "standard_error": 0.055}, "hse06_gap_without_tail_states_ev": {"mean": 1.288, "standard_error": 0.008}, "each_glass_density_g_per_cm3": [5.462, 5.509, 5.483, 5.464, 5.46, 5.46, 5.403, 5.451, 5.438, 5.437, 5.44, 5.478, 5.488, 5.41, 5.454, 5.436], "neighbours": {"As": {"As": {"number": 0.175, "distance_angstrom": 2.51}, "Ge": {"number": 0.078, "distance_angstrom": 2.471}, "Si": {"number": 0.203, "distance_angstrom": 2.421}, "Te": {"number": 2.578, "distance_angstrom": 2.679}}, "Ge": {"As": {"number": 0.078, "distance_angstrom": 2.471}, "Ge": {"number": 0.025, "distance_angstrom": 2.434}, "Si": {"number": 0.025, "distance_angstrom": 2.429}, "Te": {"number": 3.841, "distance_angstrom": 2.64}}, "Si": {"As": {"number": 0.203, "distance_angstrom": 2.421}, "Ge": {"number": 0.025, "distance_angstrom": 2.429}, "Si": {"number": 0.062, "distance_angstrom": 2.412}, "Te": {"number": 3.709, "distance_angstrom": 2.54}}, "Te": {"As": {"number": 0.152, "distance_angstrom": 2.679}, "Ge": {"number": 0.226, "distance_angstrom": 2.64}, "Si": {"number": 0.218, "distance_angstrom": 2.54}, "Te": {"number": 1.722, "distance_angstrom": 2.905}}}, "small_cells": {"asked": 6, "relaxed": 6, "with_hse06": 6, "whose_relaxation_ended_early": 0, "with_crystalline_order": 0}, "run_times": ["a learned potential's quench at 0.5 K/ps in LAMMPS, 4 melts to a run, 4 runs (400 atoms): 4,017 to 5,995 s each on 4 vCPUs (AMD EPYC).", "a learned potential's quench of 6 small cells in LAMMPS (80 atoms): 265 s on 4 vCPUs (AMD EPYC).", "r²SCAN-D3 relaxation, 6 runs (80 atoms): 149 to 607 s each on 16 vCPUs (AMD EPYC, Intel Xeon).", "r²SCAN-D3 single point, 6 runs (80 atoms): 10 to 29 s each on 16 vCPUs (AMD EPYC, Intel Xeon).", "HSE06 single point, 6 runs (80 atoms): 39 to 86 s each on 16 vCPUs (AMD EPYC, Intel Xeon)."]}